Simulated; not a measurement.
{"formula": "Cu2MgO4", "space_group": "Fd-3m", "property": "relaxed structure and formation energy", "method": {"name": "r²SCAN", "program": "dft", "known_error": "On oxides and halides in our tests, it missed measured formation enthalpies by 0.07 eV per atom and volumes by 1% on average. Its competing phases and elements may have used any of our builds. Put on one zero, their energies agreed within 0.13 meV per atom in nine of ten, but about one magnetic run in fifty ended in another state."}, "notes": ["DFT took every step of the relaxation. No distortion of lower symmetry was looked for, except any that an order of spins or orbitals brings, so the crystal may be unstable against one.", "The hull is built from a list of measured and predicted phases of these elements, in the same method. Most of those were relaxed by a learned potential and then loosely by DFT, which in a few left the potential's cell as it was.", "In our tests the cohesive energies of 22 transition metals missed by 0.4 eV per atom on average, and a compound carries its elements' errors in proportion.", "The formation energy is relative to fcc Cu, hcp Mg and O₂ molecules.", "The relaxed crystal is itself among the listed phases, one from the Materials Project.", "r²SCAN can choose the wrong magnetic order, or give one to a crystal that really has none."], "caution": "Some of these results are doubtful; see the notes after them.", "values": {"formation_energy_eV_per_atom": -1.273, "energy_above_hull_meV_per_atom": 24, "cohesive_energy_eV_per_atom": 4.25, "band_gap_eV": 0.6, "gap_is_direct": false, "least_direct_gap_eV": 1.42, "density_g_per_cm3": 5.01, "volume_Å3_per_atom": 10.19, "magnetic_order": "ferromagnetic", "kind_of_order_is_decided_in_this_method": true, "net_moment_μB_per_formula_unit": 4.0, "dimensions_of_bonding": 3, "is_polar": false, "nearest_neighbours_Å": {"Mg–O": 1.96, "Cu–O": 1.98}, "neighbours": {"Cu": "6 O at 1.98 Å [CuO₆ octahedron, angles 84 to 96°]", "Mg": "4 O at 1.96 Å [MgO₄ tetrahedron]", "O": "1 Mg at 1.96 Å and 3 Cu at 1.98 Å"}, "shortest_distances_of_other_pairs_Å": {"Cu–Cu": 2.93, "Cu–Mg": 3.44, "Mg–Mg": 3.59}, "lowest_mixture_of_other_formulas": [{"formula": "Cu3O4", "space_group": "P2_1/c", "share_of_atoms": 0.667, "formation_energy_eV_per_atom": -0.668, "structure_is_by_analogy": true}, {"formula": "MgO", "space_group": "Fm-3m", "share_of_atoms": 0.286, "formation_energy_eV_per_atom": -2.973, "structure_is_from": "the Materials Project"}, {"formula": "O2", "space_group": "C2/m", "share_of_atoms": 0.048, "formation_energy_eV_per_atom": -0.028, "structure_is_from": "the Materials Project"}], "energy_above_that_mixture_meV_per_atom": 24}, "structure": {"origin_choice": 2, "cell": {"a": 8.295}, "sites": [["Cu", "16c", 0, 0, 0], ["Mg", "8b", 0.375, 0.375, 0.375], ["O", "32e", 0.2386, 0.2386, 0.2386]], "relaxed_in": "r²SCAN", "before_relaxation": {"source": "a calculated one from the Materials Project", "space_group": "C2/m", "cell": {"a": 10.369, "b": 5.876, "c": 5.871, "beta": 124.26}, "sites": [["Cu", "2a", 0, 0, 0], ["Cu", "2c", 0, 0, 0.5], ["Cu", "4e", 0.25, 0.25, 0], ["Mg", "4i", 0.3766, 0, 0.6242], ["O", "4i", 0.2336, 0, 0.2151], ["O", "4i", 0.2489, 0, 0.7762], ["O", "8j", 0.0135, 0.2246, 0.7566]]}}, "notes_on_the_results": {"notes": ["The crystal's relaxation began in space group C2/m with 14 atoms in the primitive cell, and ended within 0.03 Å of the higher symmetry of space group Fd-3m.", "Through its 6 O, Cu shares edges with 6 Cu, and corners with 6 Mg. Through its 4 O, Mg shares corners with 12 Cu.", "Started from a learned potential's guess instead, DFT relaxes the crystal into another form, which isn't clearly lower.", "Another structure of this formula, one from the Materials Project in space group I4_1/a, lies 12 meV per atom below the crystal. That structure has a formation energy of −1.285 eV per atom and 9.6 Å³ per atom, and is listed with 14 atoms in its primitive cell. On its own mesh of k-points, that structure's gap is 0.9 eV in r²SCAN (a full calculation, which looks between those k-points, may find it up to 1 eV narrower, or closed).", "The band gap runs from the top of the valence bands at Γ in the majority spin to the bottom of the conduction bands at a point near k = (0.93, 0, 0) in the other. The least direct gap within one spin lies at a point near k = (0.85, 0, 0). Here k is in the reciprocal axes of the conventional cell.", "Without a U, the gap in r²SCAN of a compound with moments on an open d shell can be several times too narrow."]}, "run_times": {"relaxation_and_ground_state": ["The learned potential PET-MAD, first guess at the structure, which DFT may not use (14 atoms): 15 s on 4 vCPUs (AMD EPYC).", "r²SCAN single point, 10 runs: from 5 s (14 atoms, 5×5×5 k-mesh, light settings) to 24 s (28 atoms, 64 k-points, spin-polarised, light settings) on 4 vCPUs (Intel Xeon), summing to 2.4 min.", "r²SCAN single point, 5 runs (spin-polarised): from 9 s (28 atoms, 64 k-points, light settings) to 19 s (14 atoms, 135 k-points, light settings) on 16 vCPUs (Intel Xeon), summing to 69 s.", "r²SCAN relaxation, 7 runs: from 7 s (14 atoms, 135 k-points, 6 steps) to 56 s (28 atoms, 75 k-points, spin-polarised, 6 steps) on 16 vCPUs (Intel Xeon), summing to 1.9 min.", "r²SCAN single point with band energies, 3 runs (14 atoms, 8×8×8 k-mesh, spin-polarised): from 10 s (bands at 13 k-points) to 21 s (bands at 95 k-points) on 16 vCPUs (Intel Xeon), summing to 46 s.", "Together these used 71 vCPU-minutes."]}}